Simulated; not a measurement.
{"formula": "ZnBeSi2N4", "space_group": "I-4", "property": "Seebeck coefficient against doping and temperature", "of": {"carriers": "electrons"}, "method": {"name": "Boltzmann equation at a constant relaxation time, on HSE06's bands with spin–orbit coupling, as our own script fitted them to its levels and r²SCAN's", "program": "The DFT code and BoltzTraP2 26.3.1", "known_error": "In our only tests with gaps over 1 eV in r²SCAN, on three oxides and TiCoSb, whose gaps reach 2.2 eV, it fell short of all 14 measured coefficients, typically by a third."}, "notes": ["BoltzTraP2 interpolated the bands from 410 k-points that symmetry leaves distinct, and misses further points near the edges by about 1 meV.", "Each mass is that of one parabolic band with as many electrons and the same conductivity or Seebeck coefficient.", "The values without an axis are for grains of all orientations side by side.", "While one sign of carrier conducts, the coefficient depends on how the relaxation time changes with energy, and not on its length. The second set of values has scattering in proportion to the density of states, which in doped crystals missed measurements by more, nearly always falling short, and sometimes had the wrong sign.", "Doping only moves the Fermi level in the static crystal's bands, which is crude at 10²¹ per cm³. Phonon drag and polarons are left out, and whether the crystal can be so doped or so heated isn't calculated.", "The remaining notes are on the crystal's structure and ground state.", "The gap in r²SCAN is typically 20 to 30% too narrow, by our tests."], "caution": "Some of these results are doubtful; see the notes after them.", "structure": {"cell": {"a": 4.24, "c": 8.256}, "sites": [["Zn", "2a", 0, 0, 0], ["Be", "2c", 0, 0.5, 0.25], ["Si", "2b", 0, 0, 0.5], ["Si", "2d", 0, 0.5, 0.75], ["N", "8g", 0.219, 0.2311, 0.6336]], "relaxed_in": "r²SCAN", "starting_structure": "a calculated one from the Open Quantum Materials Database"}, "values": {"net_doping_per_cm3": [1e+18, 1e+19, 1e+20, 1e+21], "seebeck_coefficient_microvolt_per_K": {"300 K": [-386, -197, -59, null], "600 K": [-475, -280, -110, null], "900 K": [-531, -334, -156, null]}, "seebeck_coefficient_with_scattering_by_density_of_states_microvolt_per_K": {"300 K": [-339, -157, -40, null], "600 K": [-429, -236, -77, null], "900 K": [-480, -284, -107, null]}, "seebeck_coefficient_by_axis_microvolt_per_K": {"a": {"300 K": [-385, -196, -59, null], "600 K": [-474, -279, -109, null], "900 K": [-528, -332, -153, null]}, "c": {"300 K": [-389, -200, -61, null], "600 K": [-479, -284, -114, null], "900 K": [-538, -342, -166, null]}}, "conductivity_over_relaxation_time_1e18_per_ohm_m_s": {"300 K": [0.067, 0.67, 6.6, null], "600 K": [0.066, 0.66, 6.5, null], "900 K": [0.066, 0.65, 6.5, null]}, "conductivity_over_relaxation_time_by_axis_1e18_per_ohm_m_s": {"a": {"300 K": [0.079, 0.79, 7.6, null], "600 K": [0.078, 0.77, 7.6, null], "900 K": [0.076, 0.76, 7.4, null]}, "c": {"300 K": [0.043, 0.43, 4.4, null], "600 K": [0.044, 0.44, 4.5, null], "900 K": [0.044, 0.44, 4.5, null]}}, "fermi_level_above_the_conduction_band_bottom_eV": {"300 K": [-0.05, 0.02, 0.18, null], "600 K": [-0.15, -0.03, 0.17, null], "900 K": [-0.28, -0.1, 0.14, null]}, "conductivity_mass_in_electron_masses": {"300 K": [0.42, 0.42, 0.43, null], "600 K": [0.42, 0.43, 0.43, null], "900 K": [0.43, 0.43, 0.44, null]}, "seebeck_mass_in_electron_masses": {"300 K": [0.43, 0.43, 0.43, null], "600 K": [0.43, 0.43, 0.44, null], "900 K": [0.45, 0.45, 0.46, null]}, "highest_power_factor_over_relaxation_time_1e10_W_per_m_K2_s": {"300 K": 3.0, "600 K": 12, "900 K": 28}, "doping_at_that_power_factor_per_cm3": {"300 K": 5e+20, "600 K": 5e+20, "900 K": 6e+20}, "seebeck_coefficient_at_that_power_factor_microvolt_per_K": {"300 K": -31, "600 K": -61, "900 K": -87}, "with_a_coefficient_of_at_least_100_microvolt_per_K": {"highest_power_factor_over_relaxation_time_1e10_W_per_m_K2_s": {"300 K": 2.9, "600 K": 8.1, "900 K": 20}, "doping_at_that_power_factor_per_cm3": {"300 K": 3e+19, "600 K": 7e+19, "900 K": 3e+20}, "seebeck_coefficient_at_that_power_factor_microvolt_per_K": {"300 K": -129, "600 K": -132, "900 K": -100}}, "gap_of_these_bands_eV": 4.79}, "ground_state": {"method": "r²SCAN", "program": "dft", "energy_above_hull_meV_per_atom": 51, "magnetic_order": "none"}, "notes_on_the_results": {"notes": ["The bands are r²SCAN's, corrected by a fit to HSE06's own levels at 62 k-points. Near the edges the fit misses a point that is left out of it by about 2 meV, on average.", "The bands have a gap of 4.79 eV, against a gap of 4.04 eV in r²SCAN with spin–orbit coupling.", "Within 0.3 eV of their bottom, the conduction bands have minima at Γ (one valley).", "A null Seebeck coefficient at one doping is where the Fermi level would lie over 0.5 eV beyond the gap, which wasn't calculated.", "The highest power factor is sought among the dopings of 10¹⁷ to 10²¹ per cm³ that give the coefficient the carriers' own sign, and leave the Fermi level within 0.5 eV of the gap. At 300, 600 and 900 K it is still rising at one of those limits. At 300, 600 and 900 K its coefficient is under 100 μV/K in size, so the carriers' own conduction of heat would leave a poor thermoelectric."]}, "run_times": {"this_property": ["r²SCAN+SOC single point with band energies, 4 runs (8 atoms, 128 k-points): from 8 s (bands at 38 k-points) to 14 s (bands at 151 k-points) on 16 vCPUs (AMD EPYC), summing to 46 s.", "r²SCAN+SOC single point with band energies, 3 runs (8 atoms, 128 k-points): from 10 s (bands at 8 k-points) to 12 s (bands at 14 k-points) on 4 vCPUs (AMD EPYC), summing to 33 s.", "Gaussian-process model of a hybrid's correction to the bands, 3 runs: 2 to 3 s each on 4 vCPUs (AMD EPYC), summing to 7 s.", "HSE06+SOC single point with band energies, 2 runs (8 atoms, 75 k-points, light settings): 35 s (bands at 20 k-points) and 38 s (bands at 28 k-points) on 16 vCPUs (AMD EPYC).", "BoltzTraP2, band interpolation and Boltzmann transport (8 atoms, 10 bands, 410 irreducible k-points): 15 s on 4 vCPUs (AMD EPYC).", "BoltzTraP2, band interpolation and search for valleys (8 atoms, 10 bands, 410 irreducible k-points): 9 s on 4 vCPUs (AMD EPYC).", "Together these used 36 vCPU-minutes."]}}